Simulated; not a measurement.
{"formula": "Ho3Pt", "space_group": "Pnma", "property": "plasma frequency and Fermi velocity", "method": {"name": "r²SCAN", "program": "Our DFT code and BoltzTraP2 26.3.1", "known_error": "In our tests on 28 metals, its plasma frequencies missed the measured ones by 13% in the median and were mostly too high, most of all in the magnets Fe and FeSn, at 1.7 and 2.6 times the measured."}, "notes": ["BoltzTraP2 interpolated the bands from 600 irreducible k-points. The sums over the Fermi surface are at 300 K, without spin–orbit coupling. The plasma frequency is Drude's, unscreened. All electrons are taken to have one mean free path λ, which isn't calculated. Correlations that make electrons heavier are left out.", "These are the figures of the magnetic order that is given, and can change much with that order.", "The remaining notes are on the crystal's structure and ground state.", "Ho is calculated as trivalent, with its 4f electrons held in the core, so their moment and levels are left out. Its PAW file is pslibrary's, regenerated with an added f projector that was set by agreement with VASP.", "The ground state's values with spin–orbit coupling are our DFT code's without it, plus the changes that VASP finds in r²SCAN, since our DFT code can't add it with our PAW files that hold 4f electrons in the core."], "caution": "The crystal's structure or ground state is in some doubt; see the notes after the results.", "values": {"plasma_frequency_eV": 1.93, "rms_fermi_velocity_1e5_m_per_s": 2.07, "resistivity_times_mean_free_path_1e-16_ohm_m2": 29.7, "lowest_plasma_frequency_eV": 1.78, "highest_plasma_frequency_eV": 2.03, "resistivity_times_mean_free_path_along_best_axis_1e-16_ohm_m2": 25.6, "resistivity_times_mean_free_path_along_worst_axis_1e-16_ohm_m2": 34.8, "spin_polarisation_of_current_percent": 0}, "structure": {"cell": {"a": 6.99, "b": 9.566, "c": 6.412}, "sites": [["Ho", "4c", 0.0271, 0.25, 0.1336], ["Ho", "8d", 0.1754, 0.0622, 0.6802], ["Pt", "4c", 0.3846, 0.25, 0.9482]], "relaxed_in": "r²SCAN", "starting_structure": "a calculated one from the Materials Project"}, "ground_state": {"method": "r²SCAN", "program": "our DFT code", "energy_above_hull_meV_per_atom": 3, "magnetic_order_without_4f_moments": "ferromagnetic", "kind_of_order_is_decided_in_this_method": false}, "notes_on_the_results": {"notes": ["The plasma frequency is 2.03 eV along a, 1.97 along b and 1.78 along c, with a root mean square of 1.93.", "The resistivity times λ is 25.6 × 10⁻¹⁶ Ω m² along a, 30.0 along b and 34.8 along c, with a harmonic mean of 29.7.", "The mean plasma frequency is 1.37 eV for the majority spin and 1.36 eV for the minority spin, which add in squares. In these sums the two spins have 0.54 and 0.36 states per eV and atom, with root-mean-square velocities of 1.89 and 2.31 × 10⁵ m/s. With one relaxation time, the current's spin polarisation is 0%.", "The remaining notes are on the crystal's structure and ground state.", "The magnetic order is undecided, since the lowest states are too close to rank with confidence. DFT often gives a metal weak moments, outside its 4f shells, that the real one lacks, so this one's may not be real.", "Its lanthanide's own metal may have a lower magnetic order or stacking than we have counted, which could raise the energy above the hull slightly."]}, "run_times": {"this_property": ["Our DFT code, r²SCAN single point with band energies, 8 runs (16 atoms, 240 k-points, spin-polarised): from 81 s (bands at 42 k-points) to 2.1 min (bands at 300 k-points) on 16 vCPUs (AMD EPYC), summing to 15 min.", "BoltzTraP2, band interpolation and Boltzmann transport, 4 runs (16 atoms, 22 bands): from 4 s (42 irreducible k-points) to 5 s (600 irreducible k-points) on 4 vCPUs, summing to 17 s.", "Together these used 4.0 vCPU-hours."]}}